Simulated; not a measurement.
{"formula": "PrAu2Si2", "space_group": "I4/mmm", "property": "orbital make-up of the electronic states", "method": {"name": "r²SCAN, with Löwdin's projections of the states", "program": "our DFT code", "known_error": "In our tests on 61 crystals, our DFT code and VASP agreed within 0.05 eV on a centre and 1 point on a share nine times in ten, but another choice of orbitals often changes a share by 10 to 60% of itself, and typically moves a centre by 0.1 eV, or by 0.3 for an early metal's d and 0.7 for a metal's p."}, "notes": ["Our DFT code projects the states on free atoms' orbitals, made orthogonal by Löwdin's method, and our own script averages over energy, so counts and shares are approximate.", "A shell's centre is the mean energy of the middle 80% of its filled states, over all its element's atoms, and its marks are the means around their 10% and 90% points. Its count includes its share of the bonds, so a formally empty shell has one too.", "Energies are from the Fermi level, and states are counted down to −12 eV, or −17 for Pr 5d and Si 3p. A shell may have gaps between its marks, so its centre is a mean and needn't be a level. Weight in a distant band can pull a mark far out, and the centre too.", "Densities of states are of both spins, and are converged to about 5%, except beside narrow peaks and in dips. Those at the Fermi level are averaged over about 0.1 eV, so beside a steep edge they take in its tail.", "The rest of the states lies in shells that aren't named, such as most elements' outer s, or in no orbital, as between the atoms. Most metals' empty p shells aren't projected on, so their neighbours' counts and shares take in part of that weight.", "The d shell of Pr is wide enough to take in part of the neighbours' states, so its weight in the filled states and at the Fermi level can be too high.", "These states are calculated without spin–orbit coupling, which would split Au 5d.", "The remaining notes are on the crystal's structure and ground state.", "Pr is calculated as trivalent, with its 4f electrons held in the core, so their moment and levels are left out. Its PAW file is pslibrary's, regenerated with an added f projector that was set by agreement with VASP.", "The ground state's values with spin–orbit coupling are our DFT code's without it, plus the changes that VASP finds in r²SCAN, since our DFT code can't add it with our PAW files that hold 4f electrons in the core."], "structure": {"cell": {"a": 4.329, "c": 10.248}, "sites": [["Pr", "2a", 0, 0, 0], ["Au", "4d", 0, 0.5, 0.25], ["Si", "4e", 0, 0, 0.3853]], "relaxed_in": "r²SCAN", "starting_structure": "a measured one from the Crystallography Open Database"}, "values": {"filled_shells": {"Pr 5d": {"electrons_per_atom": 2.3, "centre_eV": -2.94, "lower_mark_eV": -8.1, "upper_mark_eV": -0.5}, "Au 5d": {"electrons_per_atom": 9.6, "centre_eV": -5.67, "lower_mark_eV": -7.2, "upper_mark_eV": -3.6}, "Si 3p": {"electrons_per_atom": 3.1, "centre_eV": -4.08, "lower_mark_eV": -7.7, "upper_mark_eV": -1.1}}, "states_at_the_fermi_level_per_eV_per_atom": 0.24, "mean_states_per_eV_per_atom_in_ranges_from_the_fermi_level": {"−1.5 to 0 eV": 0.33, "−0.3 to 0 eV": 0.25, "0 to 0.3 eV": 0.22, "0 to 1.5 eV": 0.29}, "shares_at_the_fermi_level_percent": {"Si 3p": 37, "Pr 5d": 33, "Au 5d": 13, "the rest": 17}, "states_at_the_fermi_level_per_eV_per_atom_of_its_element": {"Pr 5d": 0.39, "Au 5d": 0.078, "Si 3p": 0.22}}, "ground_state": {"method": "r²SCAN", "program": "our DFT code", "energy_above_hull_meV_per_atom": 0, "magnetic_order_without_4f_moments": "none"}, "repeats": [{"of": "the analysis of the shells", "report": ["Our own script projected VASP's r²SCAN states of our DFT code's structure on free atoms' orbitals, made orthogonal by Löwdin's method, so counts and shares are approximate.", "Filled states per atom, of the shells that this analysis covers, with their centre, and in brackets their mean energies around the 10% and the 90% mark: Pr 5d, 2.4 electrons at −2.99 eV (−8.28 to −0.55); Au 5d, 9.6 electrons at −5.68 eV (−7.20 to −3.63); Si 3p, 3.1 electrons at −4.05 eV (−7.69 to −1.07).", "Energies are from the Fermi level, and states are counted down to −12 eV, or −17 for Pr 5d and Si 3p. A shell may have gaps between its marks, and a little weight in a distant band can pull either one far out. The d shell of Pr is wide enough to take in part of its neighbours' states, so its count can be too high."]}, {"of": "the analysis of the Fermi level", "report": ["Our own script projected VASP's r²SCAN states of our DFT code's structure on free atoms' orbitals, made orthogonal by Löwdin's method, so counts and shares are approximate.", "States at the Fermi level, per eV and per atom of each element: Pr 5d 0.396, Au 5d 0.077 and Si 3p 0.229. So the states there are 33% Pr 5d, 13% Au 5d, 38% Si 3p and 17% in other orbitals. The d shell of Pr is wide enough to take in part of its neighbours' states, so its share can be too high.", "All the states, of both spins, per eV and atom: 0.242 at the Fermi level. Below it they average 0.255 over 0.3 eV and 0.328 over 1.5 eV, and above it 0.222 and 0.285.", "Within 1.5 eV of the Fermi level, and averaged over about 0.1 eV, that density is highest (0.49) at the lower end of that range. It is lowest (0.16) at +0.45 eV."]}], "notes_on_the_results": {"notes": ["Within 1.5 eV of the Fermi level the density of states, per eV and atom and averaged over about 0.1 eV, is highest (0.49) at the lower end of that range. Within 1.5 eV of the Fermi level it is lowest (0.16) at +0.45 eV."]}, "run_times": {"this_property": ["Our DFT code, r²SCAN single point with density of states (5 atoms, 9×9×9 k-mesh, 17×17×17 k-mesh for the density of states): 25 s on 4 vCPUs (AMD EPYC)."]}}